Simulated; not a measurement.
{"formula": "ZnS", "space_group": "F-43m", "property": "the optical frequencies, with the atoms that move in each", "method": {"name": "lattice dynamics at Γ, starting from the crystal as relaxed in r²SCAN+D3", "program": "our DFT code", "run_in": "r²SCAN+D3", "as_run": ["Our DFT code calculated the vibrations at Γ by perturbation theory in r²SCAN+D3, for the relaxed crystal."], "in_general": "The harmonic frequencies at the zone centre of the primitive cell are calculated in the ground state's own method and magnetic order, for a metal or an insulator. They leave out the longitudinal shift, anharmonicity and the rest of the zone, so they can't show that a crystal is stable. Against 15 or more crystals' measurements, r²SCAN's and HSE06's highest frequency was typically 2 or 3% off, more if soft. Our DFT code gives the force constants, or VASP the forces on displaced atoms, from which our own scripts take them. The scripts impose the crystal's symmetry and the acoustic sum rule, and find the modes."}, "notes": ["Our DFT code calculated the vibrations at Γ by perturbation theory in r²SCAN+D3, for the relaxed crystal."], "structure": {"cell": {"a": 5.362}, "sites": [["Zn", "4a", 0, 0, 0], ["S", "4c", 0.25, 0.25, 0.25]], "relaxed_in": "r²SCAN+D3", "starting_structure": "a measured one from the Crystallography Open Database"}, "values": {"lowest_optical_vibration_at_Γ_in_cm⁻¹": 281, "highest_vibration_at_Γ_without_the_longitudinal_shift_in_cm⁻¹": 281}, "notes_on_the_results": {"notes": ["Optical vibrations at Γ in cm⁻¹: 281 (×3). Its kinetic energy is 67% S and 33% Zn. In a polar crystal these are the transverse frequencies.", "Each element's frequency in cm⁻¹, if one of its atoms moved in every primitive cell, all in step, with the other atoms held, as a root mean square over sites and directions: Zn 161 and S 230. That leaves out the forces between an atom and its own copies, the nearest 3.8 Å away, so an atom that moved alone could be far faster. The root mean square of all the frequencies at Γ, with the three acoustic ones as zero, is 198 cm⁻¹."]}, "run_times": {"this_calculation": ["Our DFT code, r²SCAN+D3 DFPT Γ-point phonons with their ground state (2 atoms, 7×7×7 k-mesh): 24 s on 4 vCPUs (Intel Xeon)."]}}